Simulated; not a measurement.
{"formula": "SrCePd2Sb2", "space_group": "P-3m1", "property": "band gap", "method": {"name": "HSE06, without phonons or spin–orbit coupling", "program": "dft", "known_error": "In our tests HSE06 closed several narrow gaps, of up to 0.3 eV, and an optical one of 0.75 eV. A zero can also be false where the real crystal has a lower symmetry."}, "notes": ["The remaining notes are on the crystal's structure and ground state.", "r²SCAN leaves the 4f electron of trivalent Ce at the Fermi level, which can make an insulator a metal. A partly filled 4f shell has several states in r²SCAN, and a calculation can end in one that is up to 0.1 eV per atom above the lowest.", "r²SCAN+rVV10 can give a metal moments that are too large, or that the real one lacks, and can choose the wrong order."], "caution": "Some of these results are doubtful; see the notes after them.", "structure": {"cell": {"a": 4.561, "c": 8.502}, "sites": [["Sr", "1a", 0, 0, 0], ["Ce", "1b", 0, 0, 0.5], ["Pd", "2d", "1/3", "2/3", 0.2665], ["Sb", "2d", "1/3", "2/3", 0.7378]], "relaxed_in": "r²SCAN+rVV10", "starting_structure": "a calculated one from the Alexandria database"}, "values": {"band_gap_eV": 0.0}, "ground_state": {"method": "r²SCAN+rVV10", "program": "dft", "energy_above_hull_meV_per_atom": 0, "band_gap_eV": 0.0, "band_gap_with_spin_orbit_eV": 0.0, "magnetic_order": "ferromagnetic", "kind_of_order_is_decided_in_this_method": false}, "notes_on_the_results": {"notes": ["Neither spin has a gap at the Fermi level in HSE06.", "HSE06's state is the lower of two that were found with the d or f orbitals filled differently, by 153 meV per atom.", "The remaining notes are on the crystal's structure and ground state.", "The magnetic order is undecided, since the lowest states are too close to rank with confidence."]}, "run_times": {"this_property": ["HSE06 single point with band energies, 2 runs (6 atoms, 144 k-points, bands at 3 k-points, spin-polarised): 4.0 to 12 min each on 16 vCPUs (Intel Xeon).", "PBEsol+U single point, 2 runs (6 atoms, 36 k-points, spin-polarised): 11 to 72 s each on 4 vCPUs (Intel Xeon).", "PBEsol+U search for the lowest filling of the orbitals (6 atoms, 36 k-points, spin-polarised, light settings): 15 s on 4 vCPUs (Intel Xeon).", "Together these used 4.3 vCPU-hours."]}}